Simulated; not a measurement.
{"formula": "Tl2NpGeSe4", "space_group": "P2/m", "property": "band gap", "method": {"name": "HSE06, without phonons or spin–orbit coupling", "program": "dft", "known_error": "We have no test on such magnets, and in our tests on four magnetic dioxides of actinides HSE06 missed the measured gap by 0.3 eV on average."}, "notes": ["Whether the gap is direct is judged in the zone of the magnetic cell, which is twice as large as the crystal's primitive cell and folds its bands.", "Spin–orbit coupling, which is left out, splits a partly filled f shell, and may change this gap markedly.", "The remaining notes are on the crystal's structure and ground state.", "A partly filled 5f shell has several states in r²SCAN, and a calculation can end in one that is up to 0.1 eV per atom above the lowest, with another gap and another ranking of the magnetic orders.", "The ground state's moments on neptunium are the spins alone, without the orbital moments that spin–orbit coupling brings. The real moments on neptunium, and their order, may be quite different, or they may vanish.", "r²SCAN puts the filled 5f levels of neptunium too high and the empty ones too low, so the real gap may be much wider than r²SCAN's.", "r²SCAN+rVV10 can choose the wrong magnetic order, or give one to a crystal that really has none."], "structure": {"cell": {"a": 7.164, "b": 4.146, "c": 7.873, "beta": 107.09}, "sites": [["Tl", "1a", 0, 0, 0], ["Tl", "1e", 0.5, 0.5, 0], ["Np", "1f", 0, 0.5, 0.5], ["Ge", "1g", 0.5, 0, 0.5], ["Se", "2m", 0.2354, 0, 0.7037], ["Se", "2n", 0.2626, 0.5, 0.3001]], "relaxed_in": "r²SCAN+rVV10", "starting_structure": "a calculated one from the Alexandria database"}, "values": {"band_gap_eV": 1.04, "gap_type": "indirect", "least_direct_gap_eV": 1.24, "band_gap_with_spin_orbit_eV": null}, "ground_state": {"method": "r²SCAN+rVV10", "program": "dft", "energy_above_hull_meV_per_atom": 44, "band_gap_eV": 0.49, "band_gap_with_spin_orbit_eV": 0.48, "magnetic_order": "antiferromagnetic"}, "notes_on_the_results": {"notes": ["HSE06 with spin–orbit coupling isn't set up here for magnets. The change that the coupling makes in r²SCAN+rVV10 would leave a gap of 1.03 eV, but what it does to this partly filled shell there needn't hold in HSE06."]}, "run_times": {"this_property": ["HSE06 single point with band energies, 2 runs (16 atoms, 18 k-points, bands at 9 k-points, spin-polarised): 8.7 to 15 min each on 16 vCPUs (AMD EPYC).", "PBEsol+U single point, 2 runs (16 atoms, 6 k-points, spin-polarised): 15 s to 4.2 min each on 4 vCPUs (Intel Xeon).", "PBEsol+U search for the lowest filling of the orbitals (16 atoms, 6 k-points, spin-polarised, light settings): 2.9 min on 4 vCPUs (AMD EPYC).", "Together these used 6.9 vCPU-hours."]}}